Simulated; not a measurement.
{"formula": "MgCo6P4", "space_group": "P-6m2", "property": "orbital make-up of the electronic states", "method": {"name": "r²SCAN, with Löwdin's projections of the states", "program": "our DFT code", "known_error": "In our tests on 61 crystals, our DFT code and VASP agreed within 0.05 eV on a centre and 1 point on a share nine times in ten, but another choice of orbitals often changes a share by 10 to 60% of itself, and typically moves a centre by 0.1 eV, or by 0.3 for an early metal's d and 0.7 for a metal's p."}, "notes": ["Our DFT code projects the states on free atoms' orbitals, made orthogonal by Löwdin's method, and our own script averages over energy, so counts and shares are approximate.", "A shell's centre is the mean energy of the middle 80% of its filled states, over all its element's atoms, and its marks are the means around their 10% and 90% points. Its count includes its share of the bonds, so a formally empty shell has one too.", "Energies are from the Fermi level, and states are counted down to −12 eV, or −17 for P 3p. A shell may have gaps between its marks, so its centre is a mean and needn't be a level. Weight in a distant band can pull a mark far out, and the centre too.", "Densities of states are of both spins, and are converged to about 5%, except beside narrow peaks and in dips. Those at the Fermi level are averaged over about 0.1 eV, so beside a steep edge they take in its tail.", "The rest of the states lies in shells that aren't named, such as most elements' outer s, or in no orbital, as between the atoms. Most metals' empty p shells aren't projected on, so their neighbours' counts and shares take in part of that weight."], "caution": "The crystal's structure or ground state is in some doubt; see the notes after the results.", "values": {"filled_shells": {"Co 3d": {"electrons_per_atom": 8.0, "centre_eV": -2.34, "lower_mark_eV": -5.0, "upper_mark_eV": -0.9}, "P 3p": {"electrons_per_atom": 3.8, "centre_eV": -5.56, "lower_mark_eV": -7.8, "upper_mark_eV": -2.5}}, "states_at_the_fermi_level_per_eV_per_atom": 0.4, "mean_states_per_eV_per_atom_in_ranges_from_the_fermi_level": {"−1.5 to 0 eV": 0.96, "−0.3 to 0 eV": 0.34, "0 to 0.3 eV": 0.48, "0 to 1.5 eV": 0.48}, "shares_at_the_fermi_level_percent": {"Co 3d": 76, "P 3p": 17, "the rest": 8}, "states_at_the_fermi_level_per_eV_per_atom_of_its_element": {"Co 3d": 0.55, "P 3p": 0.18}}, "structure": {"cell": {"a": 6.501, "c": 3.355}, "sites": [["Mg", "1a", 0, 0, 0], ["Co", "3j", 0.5353, 0.4647, 0], ["Co", "3k", 0.1995, 0.8005, 0.5], ["P", "1c", "1/3", "2/3", 0], ["P", "3k", 0.8148, 0.1852, 0.5]], "relaxed_in": "r²SCAN", "starting_structure": "a measured one from the Crystallography Open Database"}, "ground_state": {"method": "r²SCAN", "program": "our DFT code", "energy_above_hull_meV_per_atom": 0, "magnetic_order": "ferromagnetic", "kind_of_order_is_decided_in_this_method": false}, "notes_on_the_results": {"notes": ["Within 1.5 eV of the Fermi level the density of states, per eV and atom and averaged over about 0.1 eV, is highest (2.11) at the lower end of that range. Within 1.5 eV of the Fermi level it is lowest (0.31) at −0.25 eV.", "The remaining notes are on the crystal's structure and ground state.", "The magnetic order is undecided, since the lowest states are too close to rank with confidence. DFT often gives a metal weak moments that the real one lacks, so this one's may not be real."]}, "run_times": {"this_property": ["Our DFT code, r²SCAN single point with density of states (11 atoms, 539 k-points, 2,880-point k-mesh for the density of states, spin-polarised): 96 s on 16 vCPUs (AMD EPYC)."]}}